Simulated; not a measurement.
{"formula": "HfGaAl6", "space_group": "Cmmm", "property": "relaxed structure and formation energy", "method": {"name": "r²SCAN", "program": "dft", "known_error": "On alloys and other crystals with few anions or none in our tests, it missed measured formation enthalpies by 0.05 eV per atom and volumes by 1.5% on average. Its competing phases and elements may have used any of our builds. Put on one zero, their energies agreed within 0.13 meV per atom in nine of ten, but about one magnetic run in fifty ended in another state."}, "notes": ["A learned potential took the relaxation's first steps, and DFT finished it. No distortion of lower symmetry was looked for, except any that an order of spins or orbitals brings, so the crystal may be unstable against one.", "The values with spin–orbit coupling rest on a further run, with no atom moved. All the others leave it out.", "The hull is built from a list of measured and predicted phases of these elements, in the same method. Most of those were relaxed by a learned potential and then loosely by DFT, which in a few left the potential's cell as it was.", "In our tests the cohesive energies of 22 transition metals missed by 0.4 eV per atom on average, and a compound carries its elements' errors in proportion.", "The states at the Fermi level are averaged over about 0.1 eV.", "A label such as Al1 counts that element's sites, in the structure's order.", "The formation energy is relative to hcp Hf, α-Ga and fcc Al.", "Our list of phases has no other structure of this formula, so none was compared."], "values": {"formation_energy_eV_per_atom": -0.11, "energy_above_hull_meV_per_atom": 116, "cohesive_energy_eV_per_atom": 3.95, "band_gap_eV": 0.0, "states_at_fermi_level_per_eV_per_atom": 0.39, "unenhanced_sommerfeld_coefficient_mJ_per_K2_per_mol_of_atoms": 0.93, "density_g_per_cm3": 5.07, "volume_Å3_per_atom": 16.78, "magnetic_order": "none", "formation_energy_with_spin_orbit_eV_per_atom": -0.11, "band_gap_with_spin_orbit_eV": 0.0, "states_at_fermi_level_with_spin_orbit_per_eV_per_atom": 0.39, "dimensions_of_bonding": 3, "is_polar": false, "nearest_neighbours_Å": {"Al–Al": 2.6, "Ga–Al": 2.75, "Hf–Al": 2.78}, "neighbours": {"Hf": "12 Al (4 at 2.78, 4 at 2.93 and 4 at 3.21 Å) and 2 Ga at 2.95 Å", "Ga": "8 Al (4 at 2.75 and 4 at 2.78 Å) and 2 Hf at 2.95 Å", "Al1": "2 Hf at 2.78 Å, 2 Ga at 2.78 Å and 6 Al (4 at 2.84 and 2 at 2.95 Å)", "Al2": "5 Al (1 at 2.60, 2 at 2.68 and 2 at 2.90 Å), 2 Ga at 2.75 Å and 2 Hf at 2.93 Å", "Al3": "10 Al at 2.68 to 2.99 Å and 2 Hf at 3.21 Å"}, "lowest_mixture_of_other_formulas": [{"formula": "HfGaAl2", "space_group": "I4/mmm", "share_of_atoms": 0.5, "formation_energy_eV_per_atom": -0.451, "structure_is_from": "Alexandria"}, {"formula": "Al", "share_of_atoms": 0.5}], "energy_above_that_mixture_meV_per_atom": 116}, "structure": {"cell": {"a": 5.902, "b": 9.402, "c": 4.837}, "sites": [["Hf", "2a", 0, 0, 0], ["Ga", "2b", 0.5, 0, 0], ["Al", "4e", 0.25, 0.25, 0], ["Al", "4h", 0.2799, 0, 0.5], ["Al", "4j", 0, 0.2239, 0.5]], "relaxed_in": "r²SCAN", "before_relaxation": {"source": "a calculated one from the Alexandria database", "space_group": "Cmmm", "cell": {"a": 5.885, "b": 9.635, "c": 4.873}, "sites": [["Hf", "2a", 0, 0, 0], ["Ga", "2b", 0.5, 0, 0], ["Al", "4e", 0.25, 0.25, 0], ["Al", "4h", 0.2778, 0, 0.5], ["Al", "4j", 0, 0.2244, 0.5]]}}, "notes_on_the_results": {"notes": ["No lower state came from starting with parallel or opposed spins."]}, "run_times": {"relaxation_and_ground_state": ["The learned potential PET-MAD, first guess at the structure, which DFT may not use (8 atoms): 14 s on 4 vCPUs (AMD EPYC).", "r²SCAN single point, 8 runs (8 atoms): from 10 s to 21 s (both of those: 240 k-points, spin-polarised, light settings) on 4 vCPUs (Intel Xeon), summing to 1.9 min.", "r²SCAN single point, 5 runs (16 atoms, spin-polarised, light settings): from 5 s (144 k-points) to 13 s (120 k-points) on 16 vCPUs (Intel Xeon), summing to 44 s.", "r²SCAN relaxation, 2 runs (8 atoms, 5 steps): 9 s (288 k-points) and 41 s (672 k-points) on 16 vCPUs (Intel Xeon).", "r²SCAN single point with band energies (8 atoms, 360 k-points, bands at 266 k-points): 9 s on 16 vCPUs (Intel Xeon).", "r²SCAN single point with density of states (8 atoms, 126 k-points, 1,008-point k-mesh for the density of states): 19 s on 4 vCPUs (Intel Xeon).", "r²SCAN+SOC single point with density of states (8 atoms, 126 k-points, 1,008-point k-mesh for the density of states): 11 s on 16 vCPUs (AMD EPYC).", "Together these used 40 vCPU-minutes."]}}